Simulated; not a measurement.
{"formula": "RhSnS", "space_group": "P2_1/c", "property": "surface energy and band edges", "of": {"face": "(1 0 0)", "termination": "S, with Rh at 0.30 Å beneath it as cut"}, "method": {"name": "r²SCAN on a slab, with HSE06 for the band edges that are marked so", "program": "dft", "known_error": "In our tests on ten faces, ionisation energies were on average 0.4 eV off in HSE06 and 0.8 in r²SCAN, and up to 1.1 and 1.7 too low (MgO), and seven faces' affinities 0.3 and 0.4 eV off on average, and up to 0.9 and 1.2; the surface energy is untested."}, "notes": ["The band edges given are the crystal's own.", "The surface stress is rough: in our test on one face of a metal, it went from 0.8 to 1.9 N/m with the mesh and the thickness.", "The slab is bare and stoichiometric. A learned potential (PET-OMat) chose its cut and starting positions, from which r²SCAN relaxed it, with its middle held. A reconstruction may have been missed.", "The values leave out spin–orbit coupling."], "caution": "Some of these results are doubtful; see the notes after them.", "values": {"surface_energy_J_per_m2": 1.01, "ionisation_energy_eV": 5.26, "electron_affinity_eV": 5.0, "ionisation_energy_hse06_eV": 5.42, "electron_affinity_hse06_eV": 4.87, "work_function_eV": 5.33, "gap_at_face_eV": 0.0, "tensile_surface_stress_averaged_over_directions_N_per_m": 0.6, "outer_atoms_move_out_from_slab_middle_A": {"S": -0.07}}, "structure": {"cell": {"a": 6.234, "b": 6.208, "c": 6.264, "beta": 111.93}, "sites": [["Rh", "4e", 0.2024, 0.0128, 0.1945], ["Sn", "4e", 0.3516, 0.6319, 0.1272], ["S", "4e", 0.1499, 0.1313, 0.8186]], "relaxed_in": "r²SCAN", "starting_structure": "a calculated one from the Alexandria database", "slab": {"atoms": 36, "thickness_A": 17.3, "surface_cell": {"a": 6.21, "b": 6.26, "gamma": 90.0}}}, "ground_state": {"method": "r²SCAN", "program": "dft", "energy_above_hull_meV_per_atom": 0, "magnetic_order": "none"}, "notes_on_the_results": {"notes": ["The face has states of its own at the Fermi level. Moments or a larger reconstruction could open a gap and lower the energy.", "The band edges in HSE06 rest on its gap for the crystal, of 0.55 eV. In our tests on eight semiconductors of Ru or Ir, HSE06's gaps were 0.3 eV wider than measured on average, and r²SCAN's were the nearer in six.", "HSE06 was run on a mesh that is coarse for a slab with no gap, so its band edges are less sure.", "The cut breaks 10.3 Rh–S (2.34 Å) and 5.1 Rh–Rh (2.78 Å) bonds per nm², besides 10.3 Sn–S (3.32 Å) contacts, for the two new faces together.", "The remaining notes are on the crystal's structure and ground state.", "In r²SCAN, a gap as narrow as this crystal's is often half the real one, or less."]}, "run_times": {"this_property": ["The learned potential PET-OMat, first guess at the structure, which DFT may not use (12 atoms): 9 s on 4 vCPUs (AMD EPYC).", "The learned potential PET-OMat, screening and relaxations of candidate slabs, 3 runs (at most 128 atoms): from 33 s (1 face) to 5.7 min (14 faces) on 16 vCPUs, summing to 6.9 min.", "r²SCAN relaxation in a fixed cell (24 atoms, 16 k-points, cell with vacuum, 6 steps): 22 s on 16 vCPUs (AMD EPYC).", "r²SCAN relaxation in a fixed cell (24 atoms, 36 k-points, cell with vacuum, 4 steps): 4 s on one H100 GPU.", "r²SCAN single point (24 atoms, 81 k-points, cell with vacuum): 4 s on one H100 GPU.", "r²SCAN single point, 2 runs (12 atoms, 972 k-points): 23 s each on 16 vCPUs (AMD EPYC).", "r²SCAN single point (12 atoms, 150 k-points): 22 s on 4 vCPUs (Intel Xeon Platinum 8259CL).", "r²SCAN relaxation in a fixed cell, 6 runs (cell with vacuum): from 16 s (24 atoms, 16 k-points, 6 steps) to 87 s (36 atoms, 36 k-points, 6 steps) on 16 vCPUs, summing to 5.2 min.", "r²SCAN single point, 6 runs (cell with vacuum): from 17 s (24 atoms, 81 k-points) to 1.8 min (36 atoms, 81 k-points) on 16 vCPUs, summing to 4.6 min.", "r²SCAN single point, 2 runs (24 atoms, cell with vacuum): 42 s (9 k-points) and 45 s (16 k-points) on 4 vCPUs (Intel Xeon).", "HSE06 single point with band energies (12 atoms, 72 k-points, bands at 7 k-points): 76 s on 16 vCPUs (Intel Xeon).", "HSE06 single point (12 atoms, 72 k-points): 73 s on 16 vCPUs (AMD EPYC).", "HSE06 single point with band energies (12 atoms, 72 k-points, bands at 5 k-points): 52 s on 16 vCPUs (AMD EPYC).", "r²SCAN single point with band energies, 2 runs (12 atoms, bands at 1 k-point): 19 s (72 k-points) and 21 s (90 k-points) on 4 vCPUs (Intel Xeon).", "r²SCAN single point with band energies (36 atoms, 25 k-points, bands at 20 k-points, cell with vacuum): 38 s on 16 vCPUs (AMD EPYC).", "HSE06 single point, 3 runs (24 atoms, cell with vacuum): from 86 s to 2.0 min (both of those: 16 k-points) on 16 vCPUs (Intel Xeon), summing to 5.0 min.", "Together these used 7.3 vCPU-hours and 7 s of an H100.", "These runs were for 3 cuts of its faces together."]}}